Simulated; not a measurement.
{"formula": "ZrIr2Si2", "space_group": "I4/mmm", "property": "electric field gradients and quadrupole couplings", "method": {"name": "r²SCAN", "program": "dft", "known_error": "These runs use's own PAW data, which differ from the ground state's."}, "notes": ["The gradients are for atoms at rest. Vzz is the tensor's principal value of largest size. A coupling is the size of eQVzz/h, for the isotope's tabulated quadrupole moment Q (Stone, IAEA, INDC(NDS)-0833, 2021).", "Spin–orbit coupling is left out, which can move the gradients at and beside Ir. In our tests it moved some heavy elements' by next to nothing, and Bi's in Bi₂Se₃ by over half."], "caution": "Some of these results are doubtful; see the notes after them.", "structure": {"cell": {"a": 3.965, "c": 9.845}, "sites": [["Zr", "2a", 0, 0, 0], ["Ir", "4d", 0, 0.5, 0.25], ["Si", "4e", 0, 0, 0.3831]], "relaxed_in": "r²SCAN", "starting_structure": "a calculated one from the Open Quantum Materials Database"}, "values": {"sites": {"Zr": {"Vzz_1e21_V_per_m2": -2.08, "asymmetry": 0.0, "isotope": "91Zr", "quadrupole_coupling_size_MHz": 8.87, "highest_NQR_line_MHz": 2.66}, "Ir": {"Vzz_1e21_V_per_m2": 5.8, "asymmetry": 0.0, "Vzz_axis": "along c", "isotope": "191Ir", "quadrupole_coupling_size_MHz": 115, "highest_NQR_line_MHz": 57.3}, "Si": {"Vzz_1e21_V_per_m2": -0.34, "asymmetry": 0.0}}}, "ground_state": {"method": "r²SCAN", "program": "dft", "energy_above_hull_meV_per_atom": 17, "magnetic_order": "none"}, "notes_on_the_results": {"notes": ["By Löwdin's projections in the DFT code, Ir's d orbitals hold 8.12 electrons, and dxy + dx²−y² − (dxz + dyz)/2 − dz² is −0.10, with z along the axis of Vzz. These counts move charge from anions to cations, so they compare only between sites with like neighbours, and to about 0.03 electron. A positive imbalance makes Vzz more positive, but uneven p orbitals, which aren't counted, often outweigh it.", "The gradient at Ir is less sure than the known error says.", "At Zr and Si, a coarser mesh of k-points may change the gradient by up to a quarter, or by 0.04 × 10²¹ V/m² where it is small."]}, "run_times": {"this_property": ["r²SCAN single point with electric field gradients (5 atoms, 5,400 k-points): 70 s on 4 vCPUs (Intel Xeon).", "r²SCAN single point with electric field gradients on a coarser k-mesh as a check (5 atoms, 3,087 k-points): 16 s on 4 vCPUs (Intel Xeon).", "r²SCAN single point (5 atoms, 1,125 k-points): 13 s on 4 vCPUs (Intel Xeon).", "Together these used 6.6 vCPU-minutes."]}}